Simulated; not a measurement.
{"formula": "CuMnP2O7", "space_group": "C2", "property": "band gap", "method": {"name": "HSE06, without phonons or spin–orbit coupling", "program": "dft", "known_error": "In our tests on 44 magnetic insulators of 3d metals, HSE06 missed the measured gap, mostly an edge of absorption, by 0.7 eV on average, and was usually too wide."}, "notes": ["Whether the gap is direct is judged in the zone of the magnetic cell, which is twice as large as the crystal's primitive cell and folds its bands.", "HSE06 can hold up moments and open a false gap in a compound that is really a metal, as many with one d electron or a mixed valence are.", "The remaining notes are on the crystal's structure and ground state.", "r²SCAN binds monovalent Cu in oxides too weakly against divalent Cu and the metal, by about 0.1 eV for each Cu atom in our test against measurement. So it makes Cu₂O unstable against CuO and Cu, though the real one is stable.", "r²SCAN+U can choose the wrong magnetic order, or give one to a crystal that really has none."], "values": {"band_gap_eV": 2.17, "gap_type": "indirect", "least_direct_gap_eV": 2.21, "sizes_of_the_largest_moments_within_atomic_spheres_μB": {"Mn": 4.15, "Cu": 0.8}}, "structure": {"cell": {"a": 6.745, "b": 8.393, "c": 4.53, "beta": 106.49}, "sites": [["Cu", "2a", 0, 0, 0], ["Mn", "2a", 0, 0.3825, 0], ["P", "4c", 0.209, 0.6932, 0.4079], ["O", "2b", 0, 0.6932, 0.5], ["O", "4c", 0.1217, 0.1874, 0.2835], ["O", "4c", 0.2147, 0.8474, 0.2308], ["O", "4c", 0.2144, 0.5466, 0.2183]], "relaxed_in": "r²SCAN+U (U = 1.7 eV on Mn)", "starting_structure": "a calculated one from the Open Quantum Materials Database"}, "ground_state": {"method": "r²SCAN+U", "program": "dft", "energy_above_hull_meV_per_atom": 30, "band_gap_eV": 0.5, "magnetic_order": "antiferromagnetic"}, "notes_on_the_results": {"notes": ["The remaining notes are on the crystal's structure and ground state.", "The crystal lies 30 meV per atom above another structure of this formula, one built by analogy with a form of ZnMnP₂O₇, in space group P2_1/c."]}, "run_times": {"this_property": ["HSE06 single point with band energies (22 atoms, 30 k-points, bands at 5 k-points, spin-polarised): 91 s on 16 vCPUs (AMD EPYC)."]}}